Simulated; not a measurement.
{"formula": "Mg2GeO4", "space_group": "Pnma", "property": "point defect", "of": {"defect": "Ge on Mg's site", "site": ["Mg", "4c", 0.2243, 0.25, 0.4928]}, "method": {"name": "r²SCAN supercell at one k-point, searched from several starting structures in PBEsol, relaxed in VASP, given its energies by single points in our DFT code, corrected for its size, and set against HSE06's band edges", "program": "VASP 6.6.1 for the supercells' structures, with our DFT code for their energies, our DFT code for the band edges and the permittivity, and pydefect 0.10.1 for the correction", "known_error": "This sort of defect wasn't checked systematically, but donors' levels deeper than 0.1 eV were 0.4 eV from measured ones on average, and anion vacancies' 0.6 eV; formation energies were 0.5 eV off for Schottky and Frenkel pairs, nearly all in halides, and a like calculation of neutral oxygen vacancies was 0.8 eV off. All those tests but the oxygen vacancies' had VASP's energies for the supercells, and not our DFT code's. The cells weren't relaxed again in our DFT code, which would usually change the energies only slightly. A capture's relaxation and emission peak are more sensitive to that."}, "notes": ["The remaining notes are on the crystal's structure and ground state.", "A real form can lie above another if it is made at high pressure or temperature. DFT can also misrank two forms, as r²SCAN puts rutile above anatase, and hcp Co above bcc.", "The gap in r²SCAN is typically 20 to 30% too narrow, by our tests."], "caution": "Some of these results are doubtful; see the notes after them.", "structure": {"cell": {"a": 10.292, "b": 6.023, "c": 4.913}, "sites": [["Mg", "4a", 0, 0, 0], ["Mg", "4c", 0.2243, 0.25, 0.4928], ["Ge", "4c", 0.4053, 0.25, 0.9356], ["O", "4c", 0.06, 0.25, 0.7292], ["O", "4c", 0.4082, 0.25, 0.2883], ["O", "8d", 0.1647, 0.521, 0.2661]], "relaxed_in": "r²SCAN", "starting_structure": "a calculated one from the Materials Project"}, "values": {"host_band_gap_eV": 5.47, "stable_charges": [2, 0], "further_charges_may_be_stable": true, "transition_levels": [{"charges": "+2/0", "above_valence_band_eV": 3.72, "below_conduction_band_eV": 1.75}], "formation_energy_with_fermi_level_at_valence_band_top_eV": {"+2": -5.16, "+1": -1.18, "0": 2.27}, "formation_energy_with_fermi_level_in_mid_gap_eV": 0.31, "growth_for_these_energies": {"favours_the_defect": "most", "chemical_potentials_from_elements_at_0_K_eV": {"Ge": 0.0, "Mg": -3.26}, "in_equilibrium_with": ["elemental Ge", "solid MgGeO₃ from the Materials Project"]}, "opposite_growth": {"chemical_potentials_from_elements_at_0_K_eV": {"Ge": -3.46, "Mg": -4.99}, "in_equilibrium_with": ["O₂ gas at 1000 K and 1 bar", "solid Mg₁₄Ge₅O₂₄ from the Materials Project"], "adds_to_formation_energy_eV": 1.73}, "capture_of_a_carrier": {"charge_before": 0, "captures": "hole", "zero_phonon_line_eV": 3.46, "relaxation_energy_eV": 1.33, "mean_phonon_energy_meV": 62, "huang_rhys_factor": 21.4, "classical_barrier_to_nonradiative_capture_eV": 0.85, "emission_peak_if_radiative_eV": 2.13, "emission_width_at_300_K_eV": 0.74}}, "ground_state": {"method": "r²SCAN", "program": "our DFT code", "energy_above_hull_meV_per_atom": 18, "magnetic_order": "none"}, "notes_on_the_results": {"notes": ["Charges from +2 to 0 were calculated, in a supercell of 112 atoms whose images lie 11.5 Å apart. There, at one mean-value k-point, away from Γ, VASP relaxed ten defect structures with PBEsol, and then, with r²SCAN, the best at each charge that the defect held. A relaxation stops, often at its first step in the second functional, once it is predicted to gain under 4 meV more in the first or 8 meV in the second, and that gain is counted. One that runs out of steps may have up to 50 meV left. The size correction (after Kumagai and Oba) uses a static permittivity of 7.4 to 7.7 by axis. Of two sites it is on the one that is lowest at a charge of +2, by 0.28 eV in PBEsol. Its other charges were started only there, and on another site its levels may differ.", "Aligned by the mean electrostatic potential, HSE06's valence-band top lies 0.85 eV below r²SCAN's, and its conduction-band bottom 0.27 eV above r²SCAN's, whose gap is 4.35 eV with the supercell's settings. Unless it is said below, a deep level stays put while those edges move, so its depth changes by that edge's shift.", "The formation energies and levels are from single points in our DFT code with r²SCAN, at the same k-point, on the structures that VASP relaxed: the perfect cell's and the defect's at charges of +2, +1 and 0. The elements' energies are our DFT code's too, as the chemical potentials are. The structures, the spins, the orbitals that decide which states count and the relaxation that follows a capture are VASP's. So are r²SCAN's own gap and band edges above, and the energy by which the perfect crystal traps a carrier, which therefore compares only roughly with the energies here.", "The level (+2/0) takes more than one electron at once (negative U), and there the charge +1 lies 0.26 eV higher.", "At a charge of +2, it has 6 O at 1.89 to 2.01 Å, where Mg had 6 O at 2.05 to 2.24 Å. At a charge of 0, it has 6 O at 2.10 to 2.49 Å, where Mg had 6 O at 2.05 to 2.24 Å.", "At a charge of 0 the defect can capture a hole from the valence-band top, which frees 3.46 eV. The atoms then move, by 2.3 amu^½ Å in mass-weighted distance, and give 1.33 eV to phonons, so the emission peaks at 2.13 eV. Of that relaxation, 0.36 eV is the correction for the cell's size, mostly for the ions' polarisation beyond it. The motion and its forces are only those within the cell. By the forces that set off that motion, the phonons' mean energy is 62 meV, and so the Huang–Rhys factor is 21. That makes the band 0.68 eV wide at half its height in the cold, and 0.74 eV at 300 K. The two states' parabolas cross 0.85 eV up, which is the classical barrier to capture without light. Any error in HSE06's gap passes into these energies. This capture is at the level (+1/0), 3.46 eV above the valence-band top and 2.01 eV below the conduction-band bottom. That isn't among the levels above, since the state at a charge of +1 misses being stable by 0.26 eV where it comes nearest. In that state, with one unpaired electron and 39% of the atoms' spin on one Ge, it has 6 O at 1.99 to 2.25 Å, where Mg had 6 O at 2.05 to 2.24 Å. Stiff modes rule the phonons' mean energy, so the Huang–Rhys factor is a lower bound. The hole is taken from its band's edge, though by this method it first traps itself in this crystal, by 0.74 eV, which would lower the zero-phonon line by as much. In our tests in GaN, this method's emission peaks were 0.15 to 0.9 eV too low.", "No run was made at a negative charge, since the search stops where PBEsol shows no level of the defect's own for more electrons, so such a state isn't ruled out.", "O₂ is taken as no richer than at 1000 K and 1 bar, and all else is at 0 K. With the Fermi level less than 2.58 eV above the valence-band top its energy is below zero, so it would form until it had pushed the Fermi level back.", "Only the nearest neighbours are listed, so longer bonds may be left out. HSE06 often makes so wide a gap too narrow, by a few tenths of an eV or, in the widest, by over 2 eV, so levels may lie further from one edge or both than is given, and one just inside the true gap may be missed. The edges' error also passes into the formation energies of charged states, and of those with a shallow or localised carrier.", "The remaining notes are on the crystal's structure and ground state.", "The crystal lies 18 meV per atom above another structure of this formula, a measured one (COD 9010486) in space group Fd-3m."]}, "run_times": {"this_property": ["Our DFT code, r²SCAN single point, 5 runs: from 12 s (28 atoms, 36 k-points) to 77 s (112 atoms, 1 k-point) on 4 vCPUs, summing to 3.6 min.", "Our DFT code, HSE06 single point (28 atoms, 16 k-points): 42 s on 16 vCPUs (AMD EPYC).", "Our DFT code, r²SCAN single point with band energies (28 atoms, 64 k-points, bands at 4 k-points): 22 s on 4 vCPUs (AMD EPYC).", "Our DFT code, r²SCAN DFPT Γ-point phonons, permittivity and Born charges with their ground state (28 atoms, 36 k-points, further k-points of its own for the field's response): 74 s on 16 vCPUs (AMD EPYC).", "pydefect, finite-size charge corrections, 9 runs: 2 to 3 s each on 4 vCPUs (AMD EPYC), summing to 19 s.", "Its runs, timed or not, include those on the perfect crystal, and any on an element, but not those behind its hull of competing phases."]}}